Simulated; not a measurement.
{"formula": "YSc2Ga4", "space_group": "Immm", "property": "relaxed structure and formation energy", "method": {"name": "r²SCAN", "program": "dft", "known_error": "On alloys and other crystals with few anions or none in our tests, it missed measured formation enthalpies by 0.05 eV per atom and volumes by 1.5% on average. Its competing phases and elements may have used any of our builds. Put on one zero, their energies agreed within 0.13 meV per atom in nine of ten, but about one magnetic run in fifty ended in another state."}, "notes": ["A learned potential took the relaxation's first steps, and DFT finished it. No distortion of lower symmetry was looked for, except any that an order of spins or orbitals brings, so the crystal may be unstable against one.", "The hull is built from a list of measured and predicted phases of these elements, in the same method. Most of those were relaxed by a learned potential and then loosely by DFT, which in a few left the potential's cell as it was.", "In our tests the cohesive energies of 22 transition metals missed by 0.4 eV per atom on average, and a compound carries its elements' errors in proportion.", "The states at the Fermi level are averaged over about 0.1 eV.", "A label such as Ga1 counts that element's sites, in the structure's order.", "The formation energy is relative to hcp Y (ferromagnetic in r²SCAN, unlike the real metal; the moments lower that metal by about 40 meV per Y atom), hcp Sc (ferromagnetic in r²SCAN, unlike the real metal; the moments lower that metal by about 40 meV per Sc atom) and α-Ga.", "Our list of phases has no other structure of this formula, so none was compared."], "structure": {"cell": {"a": 4.078, "b": 4.011, "c": 17.461}, "sites": [["Y", "2a", 0, 0, 0], ["Sc", "4j", 0.5, 0, 0.3143], ["Ga", "4i", 0, 0, 0.4301], ["Ga", "4j", 0.5, 0, 0.1525]], "relaxed_in": "r²SCAN", "before_relaxation": {"source": "a calculated one from the Alexandria database", "space_group": "Immm", "cell": {"a": 4.004, "b": 4.07, "c": 17.704}, "sites": [["Y", "2a", 0, 0, 0], ["Sc", "4j", 0.5, 0, 0.3127], ["Ga", "4i", 0, 0, 0.4301], ["Ga", "4j", 0.5, 0, 0.1528]]}}, "values": {"formation_energy_eV_per_atom": -0.71, "energy_above_hull_meV_per_atom": 12, "cohesive_energy_eV_per_atom": 4.07, "band_gap_eV": 0.0, "states_at_fermi_level_per_eV_per_atom": 0.61, "unenhanced_sommerfeld_coefficient_mJ_per_K2_per_mol_of_atoms": 1.43, "density_g_per_cm3": 5.32, "volume_Å3_per_atom": 20.4, "magnetic_order": "none", "dimensions_of_bonding": 3, "is_polar": false, "nearest_neighbours_Å": {"Ga–Ga": 2.44, "Sc–Ga": 2.83, "Y–Ga": 3.11}, "neighbours": {"Y": "12 Ga (8 at 3.11 and 4 at 3.35 Å)", "Sc": "7 Ga (1 at 2.83, 2 at 2.87 and 4 at 2.92 Å) and 4 Sc at 3.64 Å", "Ga1": "3 Ga (1 at 2.44 and 2 at 2.47 Å), 2 Sc at 2.87 Å and 4 Y at 3.11 Å", "Ga2": "2 Ga at 2.47 Å (109° apart), 5 Sc (1 at 2.83 and 4 at 2.92 Å) and 2 Y at 3.35 Å"}, "shortest_distances_of_other_pairs_Å": {"Y–Sc": 3.81}, "lowest_mixture_of_other_formulas": [{"formula": "ScGa", "space_group": "Cmcm", "share_of_atoms": 0.571, "formation_energy_eV_per_atom": -0.683, "structure_is_from": "the Materials Project"}, {"formula": "YGa2", "space_group": "P6/mmm", "share_of_atoms": 0.429, "formation_energy_eV_per_atom": -0.773, "structure_is_from": "the Materials Project"}], "energy_above_that_mixture_meV_per_atom": 12}, "notes_on_the_results": {"notes": ["The relaxed crystal is itself among the listed phases, one from Alexandria.", "No lower state came from starting with parallel or opposed spins. The first, coarse run had moments, which died in the relaxation."]}, "run_times": {"relaxation_and_ground_state": ["The learned potential PET-MAD, first guess at the structure, which DFT may not use (7 atoms): 14 s on 4 vCPUs (AMD EPYC).", "r²SCAN single point, 10 runs (7 atoms): from 8 s (240 k-points, light settings) to 18 s (243 k-points, spin-polarised, light settings) on 4 vCPUs (AMD EPYC), summing to 2.1 min.", "r²SCAN single point, 4 runs (14 atoms, spin-polarised, light settings): from 14 s (128 k-points) to 16 s (120 k-points) on 16 vCPUs (AMD EPYC), summing to 59 s.", "r²SCAN relaxation, 2 runs (7 atoms, 243 k-points, spin-polarised, 6 steps): 14 to 20 s each on 16 vCPUs (AMD EPYC).", "r²SCAN single point with band energies (7 atoms, 320 k-points, bands at 282 k-points): 12 s on 16 vCPUs (AMD EPYC).", "Together these used 37 vCPU-minutes."]}}